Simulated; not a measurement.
{"formula": "Cm4NiRh3", "space_group": "Pmm2", "property": "electric field gradients and quadrupole couplings", "method": {"name": "r²SCAN", "program": "our DFT code", "known_error": "In our tests on 74 crystals, none a known magnet or with a U, 83 quadrupole couplings lay typically 10% from the measured ones, but small ones can be far off, and in four salts with nearly degenerate d orbitals Fe's Mössbauer splittings were mostly 1.6 to 3 times too large."}, "notes": ["The gradients are for atoms at rest. Vzz is the tensor's principal value of largest size. A coupling is the size of eQVzz/h, for the isotope's tabulated quadrupole moment Q (Stone, IAEA, INDC(NDS)-0833, 2021). A site's number counts its element's sites in the structure's order.", "Spin–orbit coupling is left out, which can move the gradients at and beside Cm. In our tests it moved some heavy elements' by next to nothing, and Bi's in Bi₂Se₃ by over half.", "The gradient at Ni is less sure than the known error says. In our repeats of gradients over 0.3 × 10²¹ V/m² that passed our other checks, our DFT code's and VASP's sizes differed by over a quarter at 17 of 48 sites of Ni and 12 of 44 of Ir, against 4% of all others.", "The gradients are those of the magnetic state, whose order, uneven filling of the orbitals or slight distortion can give a site a gradient or an asymmetry that the structure's symmetry forbids. Where it makes a site's atoms differ, the largest is given. An NQR line leaves out the hyperfine field of that order, which would split it.", "The remaining notes are on the crystal's structure and ground state.", "Nearly all the compounds of Cm from which the hull is built are copies of like elements' compounds, so a missing competing phase is likelier than usual.", "r²SCAN can choose the wrong magnetic order in a metal."], "caution": "Some of these results are doubtful; see the notes after them.", "values": {"sites": {"Cm1": {"Vzz_1e21_V_per_m2": null}, "Cm2": {"Vzz_1e21_V_per_m2": null}, "Cm3": {"Vzz_1e21_V_per_m2": null}, "Cm4": {"Vzz_1e21_V_per_m2": null}, "Ni": {"Vzz_1e21_V_per_m2": 3.47, "asymmetry": 0.12, "Vzz_axis": "along a", "isotope": "61Ni", "quadrupole_coupling_size_MHz": 13.6, "highest_NQR_line_MHz": 6.81}, "Rh1": {"Vzz_1e21_V_per_m2": 4.65, "asymmetry": 0.28}, "Rh2": {"Vzz_1e21_V_per_m2": 5.58, "asymmetry": 0.32}, "Rh3": {"Vzz_1e21_V_per_m2": 5.07, "asymmetry": 0.31}}}, "structure": {"cell": {"a": 3.872, "b": 4.103, "c": 10.746}, "sites": [["Cm", "1a", 0, 0, 0], ["Cm", "1b", 0, 0.5, 0.2823], ["Cm", "1c", 0.5, 0, 0.502], ["Cm", "1d", 0.5, 0.5, 0.7816], ["Ni", "1a", 0, 0, 0.7186], ["Rh", "1b", 0, 0.5, 0.5667], ["Rh", "1c", 0.5, 0, 0.231], ["Rh", "1d", 0.5, 0.5, 0.0486]], "relaxed_in": "r²SCAN", "starting_structure": "a guess, made by putting other elements into another crystal's structure, with its cell estimated from like compounds, by learned potentials and a fit to DFT's volumes"}, "ground_state": {"method": "r²SCAN", "program": "our DFT code", "energy_above_hull_meV_per_atom": 8, "magnetic_order": "antiferromagnetic"}, "notes_on_the_results": {"notes": ["In 10²¹ V/m², Vzz comes out as +8.67 (asymmetry 0.95) at Cm1, +10.2 (asymmetry 0.56) at Cm2, −7.91 (asymmetry 0.82) at Cm3 and +8.35 (asymmetry 0.94) at Cm4. That isn't given as a value, since the f shell may be partly filled, and this calculation can't be relied on for which of its orbitals are filled.", "By Löwdin's projections, Ni's d orbitals hold 8.89 electrons, and dxy + dx²−y² − (dxz + dyz)/2 − dz² is −0.03, with z along the axis of Vzz. These counts move charge from anions to cations, so they compare only between sites with like neighbours, and to about 0.03 electron. A positive imbalance makes Vzz more positive, but uneven p orbitals, which aren't counted, often outweigh it.", "At Rh1, Rh2 and Rh3, a coarser mesh of k-points may change the gradient by up to a quarter, or by 0.04 × 10²¹ V/m² where it is small.", "Where the asymmetry is near 1, Vzz's sign and axis say little."]}, "run_times": {"this_property": ["Our DFT code, r²SCAN single point with electric field gradients, 2 runs (16 atoms, spin-polarised): 1.9 min (270 k-points) and 4.8 min (546 k-points) on 16 vCPUs (Intel Xeon).", "Our DFT code, r²SCAN single point (16 atoms, 288 k-points, spin-polarised): 3.4 min on 16 vCPUs (Intel Xeon).", "Together these used 2.7 vCPU-hours."]}}